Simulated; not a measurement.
{"formula": "Na4MgTeO6", "space_group": "C2", "property": "point defect", "of": {"defect": "Ho on Na's site", "site": ["Na", "2b", 0, 0.1597, 0.5]}, "method": {"name": "HSE06 supercell at one k-point, with the atoms held where r²SCAN left them after a search in PBEsol, and corrected for its size, with the 4f electrons of Ho held in the core, as many as Ho³⁺ has", "program": "VASP 6.6.1, with our DFT code for the band gap and the permittivities, and pydefect 0.10.1 for the correction", "known_error": "This sort of defect wasn't checked systematically, but donors' levels deeper than 0.1 eV were 0.3 eV from measured ones on average, and anion vacancies' 0.5 eV; any level at which the 4f shell of Ho gains or loses an electron is missing, and so is any charge that needs one."}, "notes": ["VASP then ran HSE06 on three of the defect's structures and on the perfect cell, with the atoms held. Those are the states that were stable in r²SCAN or might become so, and the hybrid hasn't tested any other charge. The valence-band top is the perfect cell's highest level, moved by r²SCAN's step from its k-point to the true top, and the gap of 4.6 eV is HSE06's by our DFT code. These values leave out spin–orbit coupling, which hardly changes the ground state's gap.", "Only the nearest neighbours are listed, so longer bonds may be left out.", "The remaining notes are on the crystal's structure and ground state.", "The gap in r²SCAN is typically 20 to 30% too narrow, by our tests."], "caution": "Some of these results are doubtful; see the notes after them.", "values": {"host_band_gap_eV": 4.6, "stable_charges": [2, 0], "further_charges_may_be_stable": true, "transition_levels": [{"charges": "+2/0", "above_valence_band_eV": 3.49, "below_conduction_band_eV": 1.11}]}, "structure": {"cell": {"a": 5.449, "b": 9.397, "c": 5.67, "beta": 109.25}, "sites": [["Na", "2a", 0, 0, 0], ["Na", "2a", 0, 0.3177, 0], ["Na", "2a", 0, 0.6637, 0], ["Na", "2b", 0, 0.1597, 0.5], ["Mg", "2b", 0, 0.8273, 0.5], ["Te", "2b", 0, 0.4927, 0.5], ["O", "4c", 0.2001, 0.6477, 0.7077], ["O", "4c", 0.225, 0.4811, 0.296], ["O", "4c", 0.2361, 0.351, 0.709]], "relaxed_in": "r²SCAN", "starting_structure": "a guess, made by putting other elements into another crystal's structure, and relaxing or resizing it with learned potentials"}, "ground_state": {"method": "r²SCAN", "program": "our DFT code", "energy_above_hull_meV_per_atom": 0, "magnetic_order": "none"}, "notes_on_the_results": {"notes": ["Charges from +2 to 0 were calculated, in a supercell of 96 atoms whose images lie 10.9 Å apart. There, at one mean-value k-point, away from Γ, VASP relaxed 14 defect structures with PBEsol, and then, with r²SCAN, the best at each charge that the defect held. A relaxation stops, often at its first step in the second functional, once it is predicted to gain under 4 meV more in the first or 8 meV in the second, and that gain is counted. One that runs out of steps may have up to 50 meV left. The size correction (after Kumagai and Oba) uses a static permittivity of 6.8 to 10.8 by axis. Of three sites it is on the one that is lowest at a charge of +2, by 0.00 and 0.31 eV in PBEsol. Its other charges were started only there, and on another site its levels may differ. Of the four sites that Na has, only three were calculated.", "As the Fermi level rises through the gap, the defect's charge goes from +2 to 0. (+2/0) lies 3.49 eV above the valence-band top and 1.11 eV below the conduction-band bottom. It takes more than one electron at once, but there the charge +1 lies 0.10 eV higher, so near that a negative U isn't shown. No negative state was found to be stable in the gap.", "Counting from the valence-band top, the study from r²SCAN's energies, in the same gap, has (+2/0) at 3.44 eV.", "At a charge of +2, it has 6 O at 2.24 Å, where Na had 6 O at 2.30 Å. At a charge of 0, it has 6 O at 2.13 to 2.37 Å, where Na had 6 O at 2.30 Å.", "The 4f electrons of Ho are held in the core, so any band edge, level or trapping that they would bring is left out. No run was made at a negative charge, since the search stops where PBEsol shows no level of the defect's own for more electrons, so such a state isn't ruled out.", "HSE06 often makes so wide a gap too narrow, by a few tenths of an eV or, in the widest, by over 2 eV, so levels may lie further from one edge or both than is given, and one just inside the true gap may be missed.", "Another form of this crystal is 1 meV per atom lower, so this one may be unstable to a distortion that this supercell can't hold."]}, "run_times": {"this_property": ["Our DFT code, r²SCAN single point (12 atoms, 84 k-points): 12 s on 4 vCPUs (Intel Xeon).", "Our DFT code, HSE06 single point with band energies (12 atoms, 36 k-points, bands at 1 k-point): 48 s on 16 vCPUs (Intel Xeon).", "Our DFT code, r²SCAN single point with band energies (12 atoms, 135 k-points, bands at 4 k-points): 17 s on 4 vCPUs (Intel Xeon).", "Our DFT code, r²SCAN DFPT Γ-point phonons, permittivity and Born charges with their ground state (12 atoms, 84 k-points, further k-points of its own for the field's response): 41 s on 16 vCPUs (Intel Xeon).", "pydefect, finite-size charge corrections, 12 runs: 1 to 3 s each on 4 vCPUs, summing to 24 s.", "Its runs, timed or not, include those on the perfect crystal, and the semilocal search for the defect's structures."]}}